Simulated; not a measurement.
{"molecule": "H2S", "what": "How hydrogen sulfide ionises, takes up an electron and breaks into ions, in the gas", "formula": "H2S", "about": "Each species is calculated as one molecule in vacuum, in its lowest form found. Molecules are chosen to fill series, and some have never been made.", "series": ["The ions of the thiols RSH, in the gas", "The ions of sulfides and their oxides, in the gas", "The ions of MH2, in the gas", "The ions of SHX, in the gas", "The ions of SX2, in the gas", "The ions of SOₙH2, in the gas", "The ions of SH₂₋ₙ(NMe2)ₙ, in the gas", "The ions of SH₂₋ₙ(NEtMe)ₙ, in the gas", "The ions of SH₂₋ₙ(NEt2)ₙ, in the gas", "The ions of SH₂₋ₙ(OMe)ₙ, in the gas", "The ions of SH₂₋ₙ(OEt)ₙ, in the gas", "The ions of SH₂₋ₙ(OiPr)ₙ, in the gas", "Ions by the loss of H from the thiols RSH, in the gas", "Ions by the loss of H from sulfides and their oxides, in the gas", "Ions by the loss of H from MH2, in the gas", "Ions by the loss of H from SHX, in the gas", "Ions by the loss of X from SHX, in the gas", "Ions by the loss of X from SX2, in the gas", "Ions by the loss of H from SOₙH2, in the gas"], "method": {"program": "PySCF 2.15.1, with density fitting. Our own code converges most of its orbitals, by direct minimisation, moves the atoms, and does some of its sums in a faster order.", "structures": "Relaxed in ωB97X-D3(BJ) and def2-TZVP (def2-SVP on C and H past 12 atoms), with core potentials beyond Kr, and with diffuse s and p functions for an anion. Differences of its forces gave the harmonic vibrations. Hirshfeld's charges and spins rest on spherical, spin-restricted Hartree–Fock atoms in their ground configurations, with fractional fillings.", "search": "A neutral's shapes, conformers and spins were searched with the learned potential OrbMol-v2, and then with DFT. Each ion was relaxed in its likely spins, first in def2-SVP, from the neutral's structure, from forms that the potential proposed and, with up to 8 atoms, from stretched and bent ones. It's the lowest form that any start reached, even if its bonds changed. Other isomers weren't searched for, and may lie lower.", "energies": "Differences of single points on those structures, with all electrons and scalar relativity (X2C), in x2c-TZVPPall with diffuse s, p and d functions (on H, x2c-TZVPall with a diffuse s). Each electronic state is the lowest found in ωB97X-D3(BJ), and the other methods start from it. Open shells are unrestricted, and so is a singlet where that was found to lower it. The main method is ωB97M-V, whose VV10 term is added after convergence, and B2GP-PLYP is a double hybrid. Each species has the spin that is lowest in ωB97M-V, unless all three other functionals put another lower. PBE0, and r²SCAN more so, tend to spread a hole or an extra electron too widely, which makes such ions too stable. An anion counts only if it holds its electron, in ωB97M-V and at its own structure, since the energy of one that doesn't depends on the basis.", "CCSD(T)": "On BHandHLYP's determinant of the same state, in x2c-QZVPPall with diffuse s to f functions (on H, x2c-TZVPPall with diffuse s and p). The empty orbitals are cut to the natural ones with fillings over about 10⁻⁴, and MP2 adds the rest. The valence is correlated, with the outer core of groups 1 to 12 and the filled d shell of groups 13 and 14. It isn't extrapolated to a complete basis.", "shared_terms": "Every method's value includes the same spin–orbit shift, from two-component X2C with Boettger's screening, in a split-valence basis, with 30% exact and 70% non-collinear Slater exchange, whose spin part is scaled where a transition metal's spin would otherwise change. In tests that scaling itself lowered a state by up to 0.14 eV (2% of an ionisation energy), and which states had it isn't recorded. The shift can also miss much of a degenerate level's lowering, which matters most in small radicals of heavy metals. Adiabatic values and thresholds are for 0 K, with the same unscaled zero-point energies. Vertical ones have none. An affinity is positive where the anion lies below the neutral.", "neutrals_whose_search_was_refined_in_PBE0-D3(BJ)_in_dft": ["H2S", "SH"]}, "checks_against_measurements": ["On 58 measured vertical ionisation energies of main-group molecules (all closed-shell, and mostly halides, hydrides and organics), ωB97M-V is off by a mean of 0.14 eV (1.3%), which passes the limit of 3% that was set beforehand, as do its trends. Its mean signed error is -0.7%, and its largest is 0.64 eV. Its differences between related molecules are 8% off, and 123 of the 123 that are clearly not zero have the right sign. The other methods' mean errors are PBE0-D3(BJ) 2.6% on 58, r²SCAN-D4 3.9% on 58, B2GP-PLYP-D3(BJ) 1.5% on 58, CCSD(T) 0.8% on 57.", "On 34 measured adiabatic ionisation energies of main-group molecules (mostly small hydrides, halides and alkyls, and none of Ga, In, Sn or Zn), ωB97M-V is off by a mean of 0.16 eV (1.6%), which passes the limit of 3% that was set beforehand, as do its trends. It had no case like this one, so this counts as unchecked.", "On 16 measured thresholds of dissociative ionisation (of halomethanes, three hydrides and three carbonyls), ωB97M-V is off by a mean of 0.25 eV (2.1%), which passes the limit of 3% that was set beforehand, as do its trends. It had no case like this one, so this counts as unchecked.", "Vertical affinities and the other thresholds have no check of their own."], "check_of_the_search": "120 of these molecules, of up to 25 atoms, were drawn at random and calculated again from other starts, with twice the search. Of 63 main-group ones, 59 kept their ionisation energies and adiabatic affinity within 0.05 eV (about 0.5% of an ionisation energy), and in 1 a value changed by over 0.2 eV or only one search found the ion. Of 57 with a transition metal, 54 kept their ionisation energies and adiabatic affinity within 0.05 eV (about 0.5% of an ionisation energy), and in none a value changed by over 0.2 eV or only one search found the ion.", "check_in_a_second_code": "Psi4 1.11 repeated ωB97M-V's single points for 56 small molecules drawn at random, from its own first guess and with no search for the electronic state. Of 99 adiabatic ionisation energies and affinities, 88 agree within 0.02 eV (about 0.2% of an ionisation energy, or 1% of an affinity), and 9 differ by over 0.1 eV. In 8 of those Psi4's total energies are the higher, as they would be if it stopped in a higher state. The median difference is 0.3 meV. ", "ionisation": {"vertical_ionisation_energy": {"eV": {"ωB97M-V": 10.41, "PBE0-D3(BJ)": 10.34, "r²SCAN-D4": 10.32, "B2GP-PLYP-D3(BJ)": 10.32, "CCSD(T)": 10.43}, "agreement": "They agree on its sign, and span 0.11 eV (1% of ωB97M-V's).", "of_which_eV": {"spin–orbit": 0.0}}, "adiabatic_ionisation_energy": {"eV": {"ωB97M-V": 10.38, "PBE0-D3(BJ)": 10.31, "r²SCAN-D4": 10.29, "B2GP-PLYP-D3(BJ)": 10.29, "CCSD(T)": 10.4}, "agreement": "They agree on its sign, and span 0.11 eV (1% of ωB97M-V's).", "of_which_eV": {"zero-point": -0.02, "spin–orbit": 0.0}}, "the_ion's_relaxation_from_the_neutral's_structure_in_ωB97M-V_eV": -0.01, "the_orbital_that_is_emptied_in_ωB97M-V": {"percent_on": {"S 3p": 100}, "rms_radius_Å": 1.2, "without_that_electron_it_is_a": "doublet"}}, "attachment": {"notes": ["At the neutral's structure, H2S⁻ isn't bound in these calculations, so no vertical affinity is given.", "No form of H2S⁻ was found that holds its electron and lies less than 1 eV above H2S, in ωB97X-D3(BJ) and without zero-point energy."]}, "breaking": {"a_threshold_is": "The least energy that an electron has to bring, for two parts at rest in their lowest forms. An ion can appear later than that, since no barrier or rate of breaking is calculated, and attachment happens only at the molecule's resonances, which aren't calculated either. A negative threshold means that the step gives out energy. To break a bond into neutrals or an ion pair, an electron usually has to excite the molecule first, which can take several eV more than the energy given. Only the breaks that are listed were calculated, and another, such as one within a ligand or the loss of H2 or HX, may need less.", "breaks": [{"parts": [{"species": "SH", "name": "sulfanyl radical", "spins": {"SH": "doublet", "SH⁺": "triplet", "SH⁻": "singlet"}, "in_ωB97M-V_eV": {"adiabatic ionisation energy": 10.39, "adiabatic electron affinity": 2.27}}, {"species": "H", "name": "hydrogen atom", "spins": {"H": "doublet", "H⁺": "singlet", "H⁻": "singlet"}, "in_ωB97M-V_eV": {"adiabatic ionisation energy": 13.45, "adiabatic electron affinity": 0.76}}], "thresholds": [{"bond dissociation energy at 0 K": "H2S → SH + H", "eV": {"ωB97M-V": 3.86, "PBE0-D3(BJ)": 3.75, "r²SCAN-D4": 3.77, "B2GP-PLYP-D3(BJ)": 3.73, "CCSD(T)": 3.84}, "agreement": "They agree on its sign, and span 0.13 eV (3% of ωB97M-V's).", "of_which_eV": {"zero-point": -0.25, "spin–orbit": -0.03}}, {"dissociative ionisation": "e⁻ + H2S → SH⁺ + H + 2 e⁻", "eV": {"ωB97M-V": 14.25, "PBE0-D3(BJ)": 14.11, "r²SCAN-D4": 14.14, "B2GP-PLYP-D3(BJ)": 14.02, "CCSD(T)": 14.19}, "agreement": "They agree on its sign, and span 0.23 eV (2% of ωB97M-V's).", "of_which_eV": {"zero-point": -0.26, "spin–orbit": 0.0}, "dissociation_energy_of_H2S⁺_into_these_in_ωB97M-V_eV": 3.86}, {"dissociative ionisation": "e⁻ + H2S → SH + H⁺ + 2 e⁻", "eV": {"ωB97M-V": 17.31, "PBE0-D3(BJ)": 17.39, "r²SCAN-D4": 17.37, "B2GP-PLYP-D3(BJ)": 17.31, "CCSD(T)": 17.44}, "agreement": "They agree on its sign, and span 0.13 eV (1% of ωB97M-V's).", "of_which_eV": {"zero-point": -0.25, "spin–orbit": -0.03}, "dissociation_energy_of_H2S⁺_into_these_in_ωB97M-V_eV": 6.93}, {"dissociative attachment": "e⁻ + H2S → SH⁻ + H", "eV": {"ωB97M-V": 1.59, "PBE0-D3(BJ)": 1.56, "r²SCAN-D4": 1.56, "B2GP-PLYP-D3(BJ)": 1.55, "CCSD(T)": 1.59}, "agreement": "They agree on its sign, and span 0.04 eV (3% of ωB97M-V's).", "of_which_eV": {"zero-point": -0.25, "spin–orbit": 0.0}}, {"dissociative attachment": "e⁻ + H2S → SH + H⁻", "eV": {"ωB97M-V": 3.1, "PBE0-D3(BJ)": 3.17, "r²SCAN-D4": 3.09, "B2GP-PLYP-D3(BJ)": 3.22, "CCSD(T)": 3.12}, "agreement": "They agree on its sign, and span 0.13 eV (4% of ωB97M-V's).", "of_which_eV": {"zero-point": -0.25, "spin–orbit": -0.03}}, {"ion pair": "e⁻ + H2S → SH⁺ + H⁻ + e⁻", "eV": {"ωB97M-V": 13.48, "PBE0-D3(BJ)": 13.52, "r²SCAN-D4": 13.46, "B2GP-PLYP-D3(BJ)": 13.51, "CCSD(T)": 13.47}, "agreement": "They agree on its sign, and span 0.06 eV (0% of ωB97M-V's).", "of_which_eV": {"zero-point": -0.26, "spin–orbit": 0.0}}]}], "notes": ["In ωB97M-V the lowest dissociative ionisation here is e⁻ + H2S → SH⁺ + H + 2 e⁻, at 14.25 eV. It's the lowest in the other methods too.", "In ωB97M-V the lowest dissociative attachment here is e⁻ + H2S → SH⁻ + H, at 1.59 eV. It's the lowest in the other methods too."]}, "structures": [{"species": "H2S", "spin": "singlet", "in_ωB97X-D3(BJ)": {"parts": [{"part": "S", "count": 1, "Hirshfeld_charge_e": -0.13}, {"part": "H", "count": 2, "distances_Å": {"S–H": 1.338}, "Hirshfeld_charge_e": 0.07}], "angles_degrees": {"H–S–H": [93]}, "zero_point_energy_eV": 0.42, "harmonic_wavenumbers_cm⁻¹": "1228 2763 2776", "atoms_Å": "S 0.000 0.000 0.000; H -1.317 -0.081 -0.225; H 0.240 -1.171 -0.601"}}, {"species": "H2S⁺", "spin": "doublet", "⟨S²⟩_in_ωB97M-V": 0.75, "starts_relaxed": {"by the learned potential": 18, "by DFT": 7}, "in_ωB97X-D3(BJ)": {"parts": [{"part": "S", "count": 1, "Hirshfeld_charge_e": 0.64, "Hirshfeld_spin": 0.95}, {"part": "H", "count": 2, "distances_Å": {"S–H": 1.359}, "Hirshfeld_charge_e": 0.18, "Hirshfeld_spin": 0.02}], "angles_degrees": {"H–S–H": [93]}, "zero_point_energy_eV": 0.402, "harmonic_wavenumbers_cm⁻¹": "1199 2640 2643", "atoms_Å": "S 0.000 0.000 0.000; H -1.336 -0.101 -0.225; H 0.266 -1.212 -0.553"}}], "run_times": ["ωB97X-D3(BJ) relaxations of a neutral species, with its vibrations, and its single points in four functionals and with spin–orbit coupling, and its ions at that structure, its Hartree–Fock orbitals and its dipole in small fields, in PySCF, 3 runs (1 to 3 atoms): 6 to 40 s each on 4 vCPUs (AMD EPYC).", "CCSD(T) in a quadruple-zeta basis, in PySCF, 8 runs (1 to 3 atoms): 4 to 18 s each on 4 vCPUs (AMD EPYC).", "search over the ions' shapes, conformers and spins, with the learned potential OrbMol-v2 (3 atoms): 21 s on 4 vCPUs (AMD EPYC).", "ωB97X-D3(BJ) relaxations of a cation, with its vibrations, and its single points in four functionals and with spin–orbit coupling, in PySCF, 3 runs (1 to 3 atoms): 4 to 25 s each on 4 vCPUs (AMD EPYC).", "ωB97X-D3(BJ) relaxations of an anion, in PySCF (3 atoms): 33 s on 4 vCPUs (AMD EPYC).", "ωB97X-D3(BJ) relaxations of an anion, with its vibrations, and its single points in four functionals and with spin–orbit coupling, in PySCF, 2 runs (1 to 2 atoms): 4 to 28 s each on 4 vCPUs (AMD EPYC)."]}